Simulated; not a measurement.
{"formula": "LaOBr", "space_group": "P4/nmm", "property": "the band gap in the modified Becke–Johnson potential, a semilocal stand-in for a hybrid", "method": {"name": "the mBJ potential, starting from the crystal as relaxed in r²SCAN", "program": "VASP 6.6.1", "run_in": "mBJ", "in_general": "Tran and Blaha's potential (2009) is made for gaps. It is self-consistent on the ground state's structure and magnetic order, without spin–orbit coupling. In our tests against measured gaps, it erred by 0.2 eV without bias for 29 common s–p semiconductors, where r²SCAN was 0.55 too low. mBJ averaged 0.7 too low for wide-gap insulators, 0.4 for empty d shells and 1.3 for copper(I). Open d shells can be far off. VASP gives the potential and its levels, and our own scripts find the band edges.", "caveats": ["The authors of mBJ fitted its two parameters to the measured band gaps of 23 solids, and this crystal may have been among them."]}, "structure": {"origin_choice": 2, "cell": {"a": 4.142, "c": 7.647}, "sites": [["La", "2c", 0.25, 0.25, 0.1572], ["O", "2a", 0.75, 0.25, 0], ["Br", "2c", 0.25, 0.25, 0.6427]], "relaxed_in": "r²SCAN", "starting_structure": "a measured one from the Crystallography Open Database"}, "values": {"band_gap_in_mBJ_in_eV": 4.19, "excess_of_the_least_direct_gap_over_the_band_gap_in_mBJ_in_eV": 0}, "notes_on_the_results": {"notes": ["Band gap in mBJ, by VASP, on the structure that r²SCAN gave: 4.19 eV, direct, at Γ.", "The potential's strength c, which follows from the cell's mean of |∇ρ|/ρ, is 1.32. Becke and Johnson's own potential has c = 1.", "Band gap in r²SCAN itself, by our DFT code in the ground state: 4.29 eV, direct, at Γ."]}, "run_times": {"this_calculation": ["VASP, mBJ ground state and band-edge search (6 atoms, 64 k-points): 2.2 min on 16 vCPUs (AMD EPYC)."]}}